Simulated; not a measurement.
{"material": "amorphous Sn₇₇W₁₄Ge₉ oxide", "family": "amorphous oxide semiconductors", "design": {"base": "Sn", "second": "Ge", "second_percent": 9, "third": "W", "third_percent": 14, "fourth": null, "fourth_percent": 0}, "nominal_atomic_percent": {"Ge": 2.87, "O": 68.15, "Sn": 24.52, "W": 4.46}, "method": "One cell of this glass, which learned potentials quenched from the melt and DFT then relaxed. One cell's values scatter about the glass's. Springs kept the hot anions from pairing. So fast a quench leaves more disorder than a real glass has, and the composition may really crystallise or unmix. VASP then calculated the cells in r²SCAN+rVV10 at one k-point, without spin. A cell counts as relaxed if no force is over 0.15 eV/Å. A learned potential proposes how the ions follow a strain or a field, and directions in which it slides are pinned. That can leave one cell's modulus a fifth too high. The moduli are Voigt's averages, an upper bound. Neighbours are counted within 1.32 times the cation's usual distance to its three nearest anions, and their means are over the cations. The mean bond length averages each kind of bond's median. The formation energy is from the elements' crystals and molecules, whose runs had their own cutoff and k-meshes, with no correction. The electrons' responses are plain r²SCAN's. ε∞ is from our DFT code, by perturbation theory on a 3×3×3 mesh, with the cells as VASP had relaxed them. The ions' part of κ is VASP's, with Born charges from a finite field at one k-point. The spectrum is VASP's, of independent electrons on a 3×3×3 mesh, with the empty bands raised by HSE06's shift. Tauc's line is fitted where α is 30,000 to 200,000 per cm, and no gap is given where it ends well below the cells' lowest transitions. The index is at 633 nm, from our DFT code's ε∞, with that spectrum's dispersion.", "check_against_measurements": {"summary": "Against measurements on dense films and bulk glasses of oxides and oxynitrides, this method's mean error, and its root-mean-square error in a change, were: density 1% low and 5% (45 cases); Young's modulus 18% low and 21% (29 cases); index 1% high and 3% (34 cases); dielectric constant κ 3% low and 37% (76 cases); Tauc gap 13% low and 23% (31 cases, and 1 with no value). Over amorphous materials of all sorts, they were 1% high and 2% for 50 bond lengths, and 1% high and 13% for 53 coordination numbers. No formation energy or thermal conductivity was compared. Those cases had ε∞ from VASP's finite field at one k-point, so the index and κ with our DFT code's ε∞ haven't been compared with measurements.", "properties": {"density": {"bar": "met", "least_change_taken_as_resolved": "12%"}, "Young's modulus": {"bar": "missed, with an error in a change of 21% (23% among films), against a bar of 11% and 64% for predicting no change", "least_change_taken_as_resolved": "26%"}, "refractive index": {"bar": "missed, with an error in a change of 4.1% among films, against a bar of 3.5% and 19% for predicting no change", "least_change_taken_as_resolved": "7%"}, "dielectric constant κ": {"bar": "missed, with an error in a change of 37% (45% among films), against a bar of 15% and 90% for predicting no change", "least_change_taken_as_resolved": "57%"}, "mean bond length": {"bar": "missed, with an error in a change of 2.7% among films, against a bar of 2% and 22% for predicting no change", "least_change_taken_as_resolved": "4%"}, "mean coordination number": {"bar": "missed, with an error in a change of 13% (15% among films), against a bar of 10% and 69% for predicting no change", "least_change_taken_as_resolved": "17%"}}}, "atoms_in_the_cell": {"Ge": 2, "O": 67, "Sn": 24, "W": 5}, "density_g_per_cm3": 6.217, "youngs_modulus_gpa": 96.258, "mean_coordination": 5.613, "mean_bond_length_angstrom": 2.017, "formation_energy_ev_per_atom": -1.797, "static_dielectric_constant": 14.737, "refractive_index": 2.063, "tauc_gap_ev": 3.042, "bulk_modulus_gpa": 83.758, "shear_modulus_gpa": 36.783, "electronic_dielectric_constant": 4.061, "hse06_gap_between_levels_at_gamma_ev": 2.652, "failures": [], "structure_from_the_learned_potential": {"cubic_cell_side_angstrom": 11.029, "positions_angstrom": {"Ge": [[3.67, 1.307, 9.811], [9.741, 4.744, 1.093]], "O": [[0.501, 10.466, 2.96], [3.6, 1.523, 6.182], [3.534, 4.475, 5.945], [5.017, 10.23, 6.182], [5.047, 6.944, 5.811], [8.452, 3.423, 8.174], [9.493, 2.215, 5.505], [10.199, 5.917, 2.277], [9.565, 0.759, 7.958], [7.871, 7.295, 5.431], [7.619, 4.558, 5.562], [8.093, 7.492, 8.729], [2.154, 5.319, 2.595], [8.172, 2.105, 10.697], [9.183, 8.751, 2.938], [2.337, 9.721, 5.224], [2.006, 1.9, 9.731], [0.735, 7.792, 3.407], [4.203, 0.359, 8.485], [2.794, 3.877, 0.392], [7.56, 6.594, 2.207], [9.86, 5.305, 4.758], [6.012, 4.823, 7.888], [1.507, 6.155, 10.905], [7.769, 10.999, 2.073], [1.315, 0.742, 7.394], [9.966, 1.71, 2.243], [5.585, 3.009, 5.076], [2.877, 9.487, 2.153], [0.736, 3.491, 3.765], [0.209, 3.744, 0.799], [3.002, 4.174, 8.724], [3.532, 0.08, 0.073], [0.935, 3.614, 6.436], [4.948, 4.821, 1.544], [6.246, 1.967, 2.328], [7.056, 7.86, 10.938], [0.196, 10.872, 10.011], [1.375, 6.318, 5.532], [2.015, 1.276, 1.989], [7.019, 1.236, 7.152], [6.362, 9.148, 3.888], [9.519, 5.402, 10.535], [10.556, 8.47, 5.604], [7.432, 10.492, 9.446], [5.348, 10.029, 1.562], [4.994, 2.458, 10.026], [1.503, 1.185, 4.714], [3.413, 3.085, 3.432], [5.872, 8.404, 7.926], [9.97, 10.838, 4.805], [0.672, 5.388, 8.652], [7.118, 0.538, 4.643], [4.386, 7.566, 1.312], [11.001, 7.976, 7.99], [9.353, 5.726, 7.451], [10.825, 2.774, 9.293], [2.121, 9.312, 7.891], [4.577, 0.379, 3.757], [8.37, 3.935, 1.891], [2.367, 8.614, 10.596], [8.03, 9.5, 6.658], [5.93, 5.283, 3.902], [5.035, 9.178, 10.186], [6.746, 4.941, 10.418], [4.442, 6.087, 10.379], [2.619, 6.957, 7.732]], "Sn": [[7.905, 1.525, 8.918], [2.508, 10.971, 3.406], [5.579, 5.011, 5.929], [1.472, 8.183, 6.374], [1.38, 7.349, 9.3], [9.186, 7.744, 7.004], [8.136, 1.937, 1.6], [1.844, 3.211, 2.046], [2.438, 2.903, 5.229], [7.979, 5.838, 3.96], [10.711, 1.549, 3.985], [5.506, 1.131, 5.697], [2.05, 5.138, 7.165], [1.272, 4.031, 10.024], [9.39, 4.035, 6.362], [8.178, 5.315, 9.072], [3.102, 10.714, 6.968], [0.535, 5.762, 3.726], [8.577, 0.341, 6.104], [3.185, 5.899, 0.968], [6.199, 8.529, 5.882], [5.325, 3.556, 3.093], [4.887, 4.383, 9.482], [6.15, 6.345, 0.853]], "W": [[0.309, 1.077, 8.831], [10.605, 9.135, 3.771], [3.69, 9.341, 0.539], [6.22, 10.667, 2.953], [6.681, 8.855, 9.447]]}}, "structure_relaxed_by_dft": {"cubic_cell_side_angstrom": 11.001, "positions_angstrom": {"Ge": [[3.671, 1.305, 9.781], [9.725, 4.741, 1.078]], "O": [[0.483, 10.452, 2.95], [3.58, 1.538, 6.178], [3.521, 4.46, 5.931], [4.987, 10.199, 6.151], [5.015, 6.914, 5.8], [8.42, 3.412, 8.148], [9.477, 2.201, 5.48], [10.212, 5.914, 2.249], [9.502, 0.757, 7.957], [7.832, 7.259, 5.431], [7.629, 4.518, 5.539], [8.048, 7.468, 8.704], [2.17, 5.309, 2.589], [8.18, 2.101, 10.675], [9.136, 8.704, 2.964], [2.331, 9.688, 5.203], [1.998, 1.894, 9.703], [0.745, 7.774, 3.4], [4.204, 0.346, 8.458], [2.81, 3.86, 0.382], [7.572, 6.58, 2.199], [9.857, 5.312, 4.742], [6.013, 4.826, 7.871], [1.499, 6.133, 10.895], [7.771, 10.974, 2.067], [1.291, 0.741, 7.364], [9.946, 1.722, 2.237], [5.567, 3.005, 5.06], [2.861, 9.452, 2.148], [0.748, 3.483, 3.766], [0.216, 3.723, 0.795], [3.01, 4.15, 8.695], [3.542, 0.096, 0.089], [0.892, 3.622, 6.425], [4.947, 4.803, 1.526], [6.229, 1.951, 2.323], [7.036, 7.866, 10.925], [0.214, 10.813, 9.981], [1.388, 6.305, 5.523], [1.988, 1.27, 1.99], [6.966, 1.24, 7.132], [6.349, 9.13, 3.883], [9.499, 5.392, 10.488], [10.536, 8.422, 5.599], [7.389, 10.485, 9.423], [5.336, 10.01, 1.552], [5.031, 2.442, 9.961], [1.506, 1.168, 4.717], [3.407, 3.069, 3.418], [5.83, 8.396, 7.903], [9.946, 10.791, 4.815], [0.667, 5.364, 8.641], [7.1, 0.556, 4.627], [4.378, 7.549, 1.32], [10.945, 7.977, 8.005], [9.338, 5.716, 7.425], [10.789, 2.761, 9.263], [2.108, 9.297, 7.876], [4.567, 0.394, 3.746], [8.353, 3.937, 1.906], [2.346, 8.595, 10.567], [8.002, 9.478, 6.643], [5.922, 5.276, 3.88], [5.004, 9.134, 10.154], [6.734, 4.935, 10.405], [4.419, 6.089, 10.331], [2.606, 6.944, 7.746]], "Sn": [[7.823, 1.547, 8.9], [2.512, 10.935, 3.393], [5.583, 4.989, 5.908], [1.478, 8.163, 6.365], [1.342, 7.325, 9.299], [9.152, 7.727, 6.986], [8.119, 1.942, 1.602], [1.846, 3.203, 2.031], [2.411, 2.905, 5.211], [7.979, 5.811, 3.949], [10.698, 1.512, 3.967], [5.477, 1.13, 5.68], [2.052, 5.127, 7.157], [1.275, 3.988, 9.992], [9.424, 4.022, 6.342], [8.148, 5.295, 9.031], [3.084, 10.695, 6.947], [0.556, 5.75, 3.712], [8.542, 0.349, 6.093], [3.186, 5.885, 0.958], [6.163, 8.504, 5.864], [5.312, 3.547, 3.08], [4.885, 4.38, 9.465], [6.148, 6.344, 0.866]], "W": [[0.276, 1.056, 8.802], [10.575, 9.107, 3.772], [3.689, 9.314, 0.529], [6.212, 10.653, 2.942], [6.669, 8.833, 9.413]]}}, "run_times": ["r²SCAN response to a field in our DFT code, 4 runs (98 to 101 atoms): 30 to 33 s each on one H100."]}